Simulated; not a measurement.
{"material": "P4/mmm MnIr(112) on P4/nmm PaAs₂(001)", "family": "joints between two conductors", "design": {"substrate": "PaAs2", "film": "MnIr", "fit": 1}, "method": "One abrupt interface between two stoichiometric slabs in vacuum, at 0 K, with the film strained to the substrate. Indices are on the axes of each space group's standard setting. Each crystal was relaxed beforehand in r²SCAN+rVV10 in VASP. The learned potential PET-MAD ranked its faces and endings, and with D3 chose the arrangement, and but for magnetic metals and some other magnets set the film's thinning and inner displacements and each slab's far face, which DFT holds as they are. r²SCAN+rVV10 in our DFT code (PAW, 480 eV, dipole correction) relaxed up to 6 Å on each side of the interface, and the same atoms of each slab alone, for up to three pairs of endings. The values are those of the pair with the highest work of separation less the cost of its two cuts, which is the potential's less what the bare slabs gain in DFT.", "check_against_measurements": {"summary": "The works were compared with published values for 30 pairs. The 6 pairs of solid elements, whose values rest on estimated surface energies, were 0.27 J/m² off (root mean square), but the 24 of a metal on a carbide, nitride or boride, mostly measured as liquid drops and then raised by 28% (the median by which the solid metals' calculated surface energies exceed their liquids' measured surface tensions), were 1.3 J/m² too high on average, and their differences hardly beat predicting none (1.15 against 1.26 J/m²). The work functions of 41 faces, nearly all of elements, were 0.31 eV off, and 0.11 eV too low on average. Works between other compounds, and the distance, are unchecked. About a fifth of the library was added after this comparison: most of its magnets, ordered alloys and semimetals, every crystal of over 24 atoms, and those with Pr, Nd or a noble gas.", "properties": {"work of separation": {"bar": "missed, with an error in a change of 1.18 J/m², against a bar of 0.45 and 1.44 for predicting no change", "least_change_taken_as_resolved": "1.45 J/m²"}, "contact potential": {"bar": "missed, with an error in a change of 0.41 eV, against a bar of 0.30 and 0.82 for predicting no change", "least_change_taken_as_resolved": "0.45 eV"}}}, "warnings": ["r²SCAN often makes a magnetic metal's moments too large, as it may MnIr's.", "Nothing tests how far the two crystals would react in time, or whether this interface could be grown. Other faces, endings or oxygen contents can give very different values."], "caution": "Some of these results are doubtful; see the notes after them.", "substrate": {"formula": "PaAs2", "space_group": "P4/nmm", "lattice_lengths_A": [3.998, 3.998, 8.139], "face": "(001)", "cells_in_the_ending": 1, "outer_planes_before_relaxing": "As, Pa at 0.7 Å, As₂ at 2.9 Å", "on_the_relaxed_bare_face": "each element's outermost atom lies at a depth of 0.0 Å for As and 0.8 Å for Pa", "bare_work_function_eV": 4.64}, "film": {"formula": "MnIr", "space_group": "P4/mmm", "lattice_lengths_A": [2.728, 2.728, 3.598], "face": "(112)", "cells_in_the_ending": 1, "outer_planes_before_relaxing": "MnIr, MnIr at 1.3 Å, MnIr at 2.6 Å", "on_the_relaxed_bare_face": "each element's outermost atom lies at a depth of 0.0 Å for Mn and 0.2 Å for Ir", "note": "The lattice lengths are the unstrained crystal's, and the bare levels the strained film's.", "bare_work_function_eV": 4.34}, "fit": "3 cells of MnIr(112) on 4 of PaAs₂(001), with [1-10] along [100], in 63.9 Å² and 102 atoms; the film is strained by +3.6% and +1.0% in the plane and −2.5% along its normal", "values": {"work_of_separation_J_per_m2": 2.73, "shortest_distance_across_A": 2.49, "contact_potential_eV": -0.31}, "standard_errors": {}, "definitions": {"work_of_separation_J_per_m2": "The energy to part the interface into two relaxed slabs, with the film still strained.", "shortest_distance_across_A": "The shortest distance between an atom of the substrate and one of the film.", "contact_potential_eV": "The film's work function less the substrate's, on the bare faces that join."}, "search": ["the learned potential PET-MAD, with D3's dispersion, relaxed 32 placings, and has a work of separation of 3.17 J/m² for this one", "PaAs₂ ends, before relaxing and in one cell of its face, in As, Pa at 0.7 Å, As₂ at 2.9 Å", "MnIr ends, before relaxing and in one cell of its face, in MnIr, MnIr at 1.3 Å, MnIr at 2.6 Å", "MnIr's (112) is (101) on the fcc-like axes that are often used for it", "the potential has no spin, and was given V in place of Mn", "in the search, magnetic MnIr kept its bulk's structure throughout"], "other_endings": [], "bonding": "shortest distance across 2.49 Å (Ir–Pa, the film's atom first); contacts within 1.17 times their covalent radii and 0.7 Å of both atoms' shortest: Ir–Pa 6.3 per nm² at 2.49–3.17 Å, Ir–As 7.8 per nm² at 2.49–2.70 Å, Mn–As 11.0 per nm² at 2.60–2.83 Å, Mn–Pa 4.7 per nm² at 2.77–3.14 Å", "magnetism": ["bulk MnIr is antiferromagnetic, with 3.4 µB on Mn, which came lowest from 6 collinear starts in VASP's r²SCAN before it was relaxed, by 252 meV for each magnetic atom; longer and non-collinear orders weren't tried, and the real crystal's may differ", "in our DFT code's spheres, which differ from VASP's, its magnetic atoms nearest the interface have 3.4 to 3.6 µB on Mn, against 4.0 µB on Mn at the bare face; inside the slab they have 3.4 µB on Mn", "MnIr's cells are counted as magnetic ones, and its slab's moments needn't cancel", "with spins started as in the bulk, the joined cell has 11.2 µB, and its parts 10.8"], "moments_of_the_structures_atoms_bohr_magnetons": [-0.0, 0.01, 0.0, 0.0, 0.0, 0.0, 0.0, 0.01, -0.0, 0.01, 0.02, 0.02, -0.0, 0.02, 0.0, 0.0, 0.0, 0.0, 0.0, -0.0, 0.01, 0.0, -0.5, -0.0, -0.0, 0.02, 0.0, -0.0, -0.0, -0.0, 0.0, -0.01, -0.0, -0.0, -0.13, -0.03, -0.0, 0.01, -0.0, 0.0, 0.0, -0.0, 0.0, 0.0, 0.0, -0.0, 0.02, 0.01, 3.97, 0.01, -3.64, 0.02, 3.41, -0.01, -3.44, -0.04, 3.43, 0.03, -3.45, -0.04, 3.58, 0.05, -3.73, 0.03, 3.44, 0.05, 3.97, 0.02, -3.64, 0.02, 3.42, -0.02, -3.44, -0.06, 3.44, 0.04, -3.5, 0.0, 3.56, 0.05, -3.58, 0.19, 3.61, 0.12, 3.97, -0.01, -3.64, 0.0, 3.41, -0.01, -3.44, -0.05, 3.38, 0.04, -3.5, -0.02, 3.57, 0.06, -3.57, 0.09, 3.51, 0.02], "structure": {"cell_A": [[3.998, 0.0, 0.0], [0.0, 15.991, 0.0], [0.0, 0.0, 40.32]], "symbols": "As Pa As As Pa As As Pa As As Pa As As Pa As As Pa As As Pa As As Pa As As Pa As As Pa As As Pa As As Pa As As Pa As As Pa As As Pa As As Pa As Mn Ir Mn Ir Mn Ir Mn Ir Mn Ir Mn Ir Mn Ir Mn Ir Mn Ir Mn Ir Mn Ir Mn Ir Mn Ir Mn Ir Mn Ir Mn Ir Mn Ir Mn Ir Mn Ir Mn Ir Mn Ir Mn Ir Mn Ir Mn Ir Mn Ir Mn Ir Mn Ir", "substrate_atoms": 48, "positions_from_the_learned_potential_A": [[1.99, 0.0, 7.1], [3.99, 2.0, 7.85], [0.0, 15.99, 10.09], [1.99, 1.99, 10.09], [2.0, 0.0, 12.36], [0.0, 2.0, 13.03], [2.0, 0.0, 15.29], [0.0, 2.0, 15.96], [0.01, 15.96, 18.18], [2.0, 1.99, 18.17], [2.02, 0.06, 20.33], [0.02, 1.95, 21.41], [1.99, 4.0, 7.1], [3.99, 6.0, 7.85], [0.0, 3.99, 10.09], [1.99, 5.99, 10.09], [2.0, 4.0, 12.36], [0.0, 6.0, 13.03], [2.0, 4.0, 15.29], [0.0, 6.0, 15.96], [0.01, 4.01, 18.21], [1.99, 5.97, 18.24], [2.02, 3.88, 20.38], [0.02, 5.88, 21.66], [1.99, 8.0, 7.1], [3.99, 10.0, 7.85], [0.0, 7.99, 10.09], [1.99, 9.98, 10.09], [2.0, 8.0, 12.36], [0.0, 9.99, 13.03], [2.0, 8.0, 15.29], [0.0, 9.99, 15.96], [0.01, 7.98, 18.23], [1.99, 9.98, 18.23], [2.02, 8.01, 20.44], [0.02, 9.95, 21.37], [1.99, 12.0, 7.1], [3.99, 14.0, 7.85], [0.0, 11.99, 10.09], [1.99, 13.98, 10.09], [2.0, 11.99, 12.36], [0.0, 13.99, 13.03], [2.0, 11.99, 15.29], [0.0, 13.99, 15.96], [0.02, 11.98, 18.24], [1.98, 13.96, 18.23], [2.03, 11.96, 20.49], [0.02, 14.18, 21.6], [2.01, 15.96, 33.22], [2.01, 2.64, 33.22], [0.01, 3.88, 31.94], [0.01, 1.21, 31.94], [2.01, 2.45, 30.66], [2.01, 15.78, 30.66], [0.01, 1.03, 29.38], [0.01, 3.69, 29.38], [2.01, 15.59, 28.09], [2.01, 2.27, 28.09], [0.01, 3.51, 26.81], [0.01, 0.84, 26.81], [2.01, 2.08, 25.53], [2.01, 15.41, 25.53], [0.01, 0.65, 24.25], [0.01, 3.32, 24.25], [2.01, 4.56, 22.97], [2.01, 1.89, 22.97], [2.01, 10.63, 33.22], [2.01, 13.3, 33.22], [0.01, 14.54, 31.94], [0.01, 11.87, 31.94], [2.01, 13.11, 30.66], [2.01, 10.45, 30.66], [0.01, 11.69, 29.38], [0.01, 14.35, 29.38], [2.01, 10.26, 28.09], [2.01, 12.93, 28.09], [0.01, 14.17, 26.81], [0.01, 11.5, 26.81], [2.01, 12.74, 25.53], [2.01, 10.08, 25.53], [0.01, 11.32, 24.25], [0.01, 13.98, 24.25], [2.01, 15.22, 22.97], [2.01, 12.55, 22.97], [2.01, 5.3, 33.22], [2.01, 7.97, 33.22], [0.01, 9.21, 31.94], [0.01, 6.54, 31.94], [2.01, 7.78, 30.66], [2.01, 5.12, 30.66], [0.01, 6.36, 29.38], [0.01, 9.02, 29.38], [2.01, 4.93, 28.09], [2.01, 7.6, 28.09], [0.01, 8.84, 26.81], [0.01, 6.17, 26.81], [2.01, 7.41, 25.53], [2.01, 4.75, 25.53], [0.01, 5.98, 24.25], [0.01, 8.65, 24.25], [2.01, 9.89, 22.97], [2.01, 7.22, 22.97]], "relaxed_positions_A": [[1.99, 0.0, 7.1], [3.99, 2.0, 7.85], [0.0, 15.99, 10.09], [1.99, 1.99, 10.09], [2.0, 0.0, 12.36], [0.0, 2.0, 13.03], [2.0, 0.0, 15.29], [0.0, 2.0, 15.96], [0.0, 15.96, 18.18], [2.0, 2.05, 18.17], [2.0, 0.05, 20.31], [0.0, 1.94, 21.37], [1.99, 4.0, 7.1], [3.99, 6.0, 7.85], [0.0, 3.99, 10.09], [1.99, 5.99, 10.09], [2.0, 4.0, 12.36], [0.0, 6.0, 13.03], [2.0, 4.0, 15.29], [0.0, 6.0, 15.96], [0.0, 4.04, 18.21], [2.0, 6.0, 18.21], [2.0, 3.94, 20.41], [0.0, 5.92, 21.68], [1.99, 8.0, 7.1], [3.99, 10.0, 7.85], [0.0, 7.99, 10.09], [1.99, 9.98, 10.09], [2.0, 8.0, 12.36], [0.0, 9.99, 13.03], [2.0, 8.0, 15.29], [0.0, 9.99, 15.96], [0.0, 7.99, 18.21], [2.0, 10.06, 18.26], [2.0, 7.99, 20.42], [0.0, 9.94, 21.35], [1.99, 12.0, 7.1], [3.99, 14.0, 7.85], [0.0, 11.99, 10.09], [1.99, 13.98, 10.09], [2.0, 11.99, 12.36], [0.0, 13.99, 13.03], [2.0, 11.99, 15.29], [0.0, 13.99, 15.96], [0.0, 12.0, 18.28], [2.0, 13.92, 18.23], [2.0, 12.05, 20.64], [0.0, 14.19, 21.51], [2.0, 15.96, 33.32], [2.0, 2.64, 33.32], [0.0, 3.88, 32.04], [0.0, 1.21, 32.04], [2.0, 2.45, 30.76], [2.0, 15.78, 30.76], [0.0, 1.03, 29.48], [0.0, 3.69, 29.48], [2.0, 15.59, 28.19], [2.0, 2.27, 28.19], [0.0, 3.47, 26.86], [0.0, 0.81, 26.86], [2.0, 2.04, 25.55], [2.0, 15.38, 25.57], [0.0, 0.6, 24.21], [0.0, 3.25, 24.28], [2.0, 4.53, 23.12], [2.0, 1.92, 22.85], [2.0, 10.63, 33.32], [2.0, 13.3, 33.32], [0.0, 14.54, 32.04], [0.0, 11.87, 32.04], [2.0, 13.11, 30.76], [2.0, 10.45, 30.76], [0.0, 11.69, 29.48], [0.0, 14.35, 29.48], [2.0, 10.26, 28.19], [2.0, 12.93, 28.19], [0.0, 14.15, 26.84], [0.0, 11.47, 26.88], [2.0, 12.72, 25.66], [2.0, 10.05, 25.57], [0.0, 11.2, 24.25], [0.0, 13.9, 24.19], [2.0, 15.11, 23.05], [2.0, 12.42, 23.1], [2.0, 5.3, 33.32], [2.0, 7.97, 33.32], [0.0, 9.21, 32.04], [0.0, 6.54, 32.04], [2.0, 7.78, 30.76], [2.0, 5.12, 30.76], [0.0, 6.36, 29.48], [0.0, 9.02, 29.48], [2.0, 4.93, 28.19], [2.0, 7.6, 28.19], [0.0, 8.81, 26.84], [0.0, 6.14, 26.89], [2.0, 7.39, 25.61], [2.0, 4.71, 25.64], [0.01, 5.9, 24.32], [0.0, 8.55, 24.24], [2.0, 9.77, 23.01], [2.0, 7.14, 22.95]], "largest_force_eV_per_A": 0.175}, "notes_on_the_results": {"warnings": ["Relaxation hadn't settled in the joined cell (0.17 eV/Å)."]}, "run_times": ["structure search with the learned potential PET-MAD and D3 (102 atoms): 118 s on 16 vCPUs (AMD EPYC).", "r²SCAN+rVV10 relaxation of a slab in our DFT code, 4 runs (48 to 102 atoms): 247 to 7,031 s each on 16 vCPUs (AMD EPYC).", "r²SCAN+rVV10 single point of a slab in our DFT code (102 atoms): 4,384 s on 60 vCPUs (AMD EPYC).", "r²SCAN+rVV10 single point of a slab in our DFT code (48 atoms): 482 s on 16 vCPUs (Intel Xeon).", "r²SCAN+rVV10 relaxation of a slab in our DFT code (54 atoms): 144 s on 16 vCPUs (AMD EPYC).", "r²SCAN+rVV10 single point of a slab in our DFT code (54 atoms): 43 s on 16 vCPUs (AMD EPYC)."]}